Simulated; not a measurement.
{"formula": "Na2Ti(PO4)2", "space_group": "P-3", "property": "Bader charges", "method": {"name": "r²SCAN, with Bader's analysis of the density", "program": "our DFT code", "known_error": "In our tests on over 100 crystals, our DFT code's and VASP's mean charges of an element differed by 0.01 e in the median, and by about 0.3 e at most, in perchlorates, where our DFT code's match a calculation with all the electrons."}, "notes": ["Sites are numbered by element in the order of the structure's list, and are given only where an element's atoms differ by 0.05 e or more.", "A Bader charge is not an oxidation state: in a salt it's usually smaller, and in an alloy it also counts how the atoms share the space.", "Our own script averages the atoms' charges, and gives any maximum of the density on a bond between two like atoms of a non-metal or metalloid to those atoms.", "The remaining notes are on the crystal's structure and ground state.", "In a wide-gap oxide of Ti, V, Nb, Ta, Mo or W, the gap in r²SCAN is typically 0 to 15% below the measured edge of absorption, by our tests."], "values": {"mean_charges_e": {"Na": 0.91, "Ti": 2.46, "P": 3.88, "O": -1.5}, "charges_of_unlike_sites_e": {"O1": -1.59, "O2": -1.48}, "mean_basin_volumes_Å3": {"Na": 9.4, "Ti": 6.8, "P": 2.8, "O": 16.0}}, "structure": {"cell": {"a": 4.867, "c": 8.249}, "sites": [["Na", "2d", "1/3", "2/3", 0.3473], ["Ti", "1a", 0, 0, 0], ["P", "2d", "1/3", "2/3", 0.7985], ["O", "2d", "1/3", "2/3", 0.6163], ["O", "6g", 0.0557, 0.3495, 0.862]], "relaxed_in": "r²SCAN", "starting_structure": "a calculated one, made by putting other elements into a structure from the Materials Project or the Crystallography Open Database and relaxing it with the learned potential PET-OMat"}, "ground_state": {"method": "r²SCAN", "program": "our DFT code", "energy_above_hull_meV_per_atom": 16, "magnetic_order": "none"}, "notes_on_the_results": {"notes": ["The basins leave out 6% of the cell, where the density is under 0.001 electrons per bohr³."]}, "run_times": {"this_property": ["Our DFT code, r²SCAN single point with Bader charges (13 atoms, 288 k-points): 31 s on 4 vCPUs (Intel Xeon)."]}}